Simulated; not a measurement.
{"formula": "NbAu8", "space_group": "I4/mmm", "property": "magnetic ground state among collinear orders", "method": {"name": "r²SCAN", "program": "dft", "known_error": "On metals with no moment on V to Ni or in an f shell in our tests, it told rightly whether a magnet has a net moment or is an antiferromagnet in 4 of 7, gave moments to 7 of 18 that have no magnetic order, and made weak magnets' moments several times too large. Its competing phases and elements may have used any of our builds. Put on one zero, their energies agreed within 0.13 meV per atom in nine of ten, but about one magnetic run in fifty ended in another state."}, "notes": ["The moments are spins alone, and a site's is that within a sphere whose radius is about 0.4 of its atom's shortest bond.", "The values with spin–orbit coupling rest on a further run, with no atom moved and the spins started along c. All the others leave it out."], "caution": "Some of these results are doubtful; see the notes after them.", "structure": {"cell": {"a": 8.972, "c": 3.941}, "sites": [["Nb", "2a", 0, 0, 0], ["Au", "8h", 0.3384, 0.3384, 0], ["Au", "8i", 0.3301, 0, 0]], "relaxed_in": "r²SCAN", "starting_structure": "a calculated one from the Alexandria database"}, "values": {"magnetic_order": "antiferromagnetic", "kind_of_order_is_decided_in_this_method": false, "net_moment_μB_per_formula_unit": 0.0, "site_moments_μB": {"Nb": [0.4, -0.4]}, "with_spin_orbit": {"sizes_of_spin_moments_μB": {"Nb": 0.0}}, "without_it_on_the_same_k_points": {"sizes_of_spin_moments_μB": {"Nb": 0.33}}, "list_of_orders": [{"order": "the ground state's order (spins opposed in all of the Nb–Nb pairs at 3.94 Å)", "energy_meV_per_magnetic_atom": -1.7}, {"order": "no moments", "energy_meV_per_magnetic_atom": 0}]}, "ground_state": {"method": "r²SCAN", "program": "dft", "energy_above_hull_meV_per_atom": 86}, "notes_on_the_results": {"notes": ["By their coarse meshes of k-points, the list's energies can be several meV off.", "The magnetic order is undecided, since the lowest states are too close to rank with confidence. The values are for one of them. Spins are opposed in all of the Nb–Nb pairs at 3.94 Å. The spins form alternating (101) layers, 3.6 Å apart. Only some starts reach its moments, and DFT often gives such a metal moments that the real one lacks, so this one's may not be real.", "This is the lowest state found from seven collinear starts. The list's distances and energies, per Nb, are from rougher runs with fewer k-points, on the structure relaxed from parallel spins. With the full k-points, and relaxed only where that promised a gain, this state lies 1.4 meV per Nb below the state without moments. Relaxing this order promised next to no gain, so its structure is the one to which the parallel start relaxed.", "The moments vanish in a run with spin–orbit coupling, so the magnetic order that is given may exist only without it."]}}